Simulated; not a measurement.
{"formula": "Ba2PtSnO6", "space_group": "R-3m", "property": "band gap", "method": {"name": "HSE06, without phonons or spin–orbit coupling, but for the values that name the coupling", "program": "dft", "known_error": "We have no test on such crystals, and in our tests on nine compounds of Pd, Pt or Ir without moments, none an oxide, fluoride or chloride, HSE06 missed the measured gap by 0.3 eV on average, either way."}, "notes": ["If this gap lies between the filled and the empty d levels of Pt, excitations within that shell can absorb light far below it.", "The change that spin–orbit coupling makes to the gap is from HSE06 made self-consistent with it.", "Coordinates of k are in the reciprocal axes of the conventional cell."], "structure": {"cell": {"a": 5.838, "c": 29.654}, "sites": [["Ba", "6c", 0, 0, 0.1282], ["Ba", "6c", 0, 0, 0.2862], ["Pt", "3a", 0, 0, 0], ["Pt", "3b", 0, 0, 0.5], ["Sn", "6c", 0, 0, 0.4071], ["O", "18h", 0.1526, 0.8474, 0.4555], ["O", "18h", 0.1606, 0.8394, 0.0402]], "relaxed_in": "r²SCAN", "starting_structure": "a calculated one from the Alexandria database"}, "values": {"band_gap_eV": 2.76, "gap_type": "indirect, but nearly direct", "valence_top_at": "zone-boundary point k = (0, 0.5, 1)", "conduction_bottom_at": "zone-boundary point k = (0.5, 0, 0.5)", "least_direct_gap_eV": 2.78, "least_direct_gap_at": "zone-boundary point k = (0, 0.5, 1)", "band_gap_with_spin_orbit_eV": 2.71, "least_direct_gap_with_spin_orbit_eV": 2.72}, "ground_state": {"method": "r²SCAN", "program": "dft", "energy_above_hull_meV_per_atom": 64, "band_gap_eV": 1.58, "band_gap_with_spin_orbit_eV": 1.49, "magnetic_order": "none"}, "run_times": {"this_property": ["HSE06 single point (20 atoms, 32 k-points): 17 s on 16 vCPUs (AMD EPYC).", "HSE06 single point with band energies (20 atoms, 16 k-points, bands at 1 k-point): 14 s on 16 vCPUs (AMD EPYC).", "HSE06+SOC single point with band energies (20 atoms, 16 k-points, bands at 1 k-point): 53 s on 32 vCPUs (AMD EPYC).", "Together these used 37 vCPU-minutes."]}}